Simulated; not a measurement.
{"material": "amorphous SiO₂/largely crystalline HfO₂ with an oxide layer of 75% V and 25% Ti", "family": "dipole layers between amorphous silica and largely crystalline hafnia", "design": {"dopant": "V", "codopant": "Ti", "share": 25}, "added_cations_1e14_per_cm2": {"Ti": 1.81, "V": 5.44}, "method": "Learned potentials made this structure. NEP89 quenched the two films, and PET-MAD relaxed them, and then, with every mass set to 25 u, melted the middle of the stack at 5000 K, held it at 3200 K for 4.5 ps, cooled it to 1400 K in 9 ps and then to 100 K, and relaxed it. r²SCAN at 500 eV (PAW, Γ point, dipole correction) then relaxed it for up to 12 steps, towards 0.12 eV/Å. Atoms tagged 0 stayed where the potentials put them, and those tagged 2 moved as one body. The undoped stacks' and crystalline oxides' values were calculated beforehand in the DFT code, with the same PAW files. A threshold shift is the vacuum step of a blank, which is the same stack with a layer of HfO₂, less this stack's.", "check_against_measurements": "This method missed its check: for six elements, differences between mean shifts were 0.32 V off, where 0.25 was allowed and predicting no change gives 0.44. That supports a large change's direction, and not its size. The other quantities are unchecked. Measured with Ti alone, in other stacks: about +0.25 V for 1 nm of its oxide (Maeng et al., Applied Physics Letters 96, 082905, 2010). No measured shift was compared for V.", "limits": "There is no silicon channel, gate metal or fixed charge, and the layer was put at the interface by hand. The potentials have no explicit long-range electrostatics. PET-MAD's energies favour large dipoles more than r²SCAN's do, so it probably exaggerates differences between layers. The slab's free faces can set its gap. The melt's height is fixed by an assumed volume for each oxide, which the added thickness mostly repeats.", "note": "This is one small glass. Its step scatters from glass to glass by 0.6 to 1.2 V, depending on the layer, so only the mean of many is a prediction. A state's shares are as the DFT code divides it among the atoms, and another division would give other shares.", "zero_of_the_shifts": "The blank only adds HfO₂ to HfO₂, which should shift nothing, yet its vacuum step lies 0.26 ± 0.05 V from that of the stack with no layer, for an unknown cause. So the zero of these shifts is unsure by about that much, and those from the blank were mostly more negative than the measured ones. This layer's mean shift is negative from the blank and positive from the stack with no layer, so the calculation doesn't show which way it moves a threshold.", "threshold_shift_of_all_cells_V": {"mean": -0.222, "standard_error": 0.061, "cells": 125, "mean_from_the_stack_with_no_layer": 0.061}, "r2SCAN": {"vacuum_step_hafnia_less_silica_eV": -1.784, "slab_gap_eV": 1.758, "highest_filled_state_shares": {"Si": 0.04, "O": 0.95, "Hf": 0.0, "Ti": 0.01, "V": 0.0}, "lowest_empty_state_shares": {"Si": 0.02, "O": 0.27, "Hf": 0.0, "Ti": 0.03, "V": 0.68}, "threshold_shift_V": 0.391, "largest_force_left_eV_per_angstrom": 0.109, "dopants": {"Ti": {"effective_coordination_number": 4.31, "oxygen_bond_angstrom": 1.856, "share_of_its_oxygens_on_Si": 0.78, "share_of_its_oxygens_on_Hf": 0.0}, "V": {"effective_coordination_number": 4.26, "oxygen_bond_angstrom": 1.768, "share_of_its_oxygens_on_Si": 0.19, "share_of_its_oxygens_on_Hf": 0.67}}, "Si_O_Si_bridges": 41, "oxygens_on_one_Si": 14, "O_O_bonds": 0}, "structure_from_the_learned_potentials": {"cell_angstrom": [10.5, 10.5, 30.0], "elements": "Si O O O O O O O O O Si Si O Si O O O O O Si O O Si Si Si O O Si O O O O O Si Si Si Si O O O Si O Si O O Si O Si O O O O O O O Si Si O O Si O Si Si O O Si O O O O O Si Hf Hf O Hf Hf O O O Hf O Hf O O O O O O O O O O O Hf Hf O O O O O O O O O O O Hf O O O Hf O Hf Hf O Hf O O Hf O Hf Hf O O Hf O O Hf O O Hf Hf O Hf O O O Hf O Hf O O Hf O Ti O O V V O V O V O V O O V O O O Ti O O O O O O O O", "tags": "010010000000111110100001100110100011110101010110101010110010011000011110111212122212222222211122112221121221121212111212122211122111212111121221111111111111111111111111111", "positions_angstrom": [[1.001, 0.464, 6.388], [0.679, 9.67, 10.322], [0.733, 9.462, 5.761], [10.414, 1.648, 6.047], [1.159, 2.012, 15.481], [9.079, 9.995, 8.725], [3.467, 5.588, 7.6], [7.79, 6.24, 5.4], [2.524, 7.428, 5.775], [0.857, 7.606, 7.713], [3.625, 1.691, 6.852], [9.263, 5.832, 5.983], [2.003, 9.288, 12.544], [2.894, 5.336, 13.716], [9.886, 8.61, 12.328], [5.962, 2.799, 12.504], [2.71, 4.529, 9.84], [1.061, 4.887, 7.95], [4.831, 8.282, 12.042], [0.24, 6.236, 8.343], [2.949, 3.075, 7.338], [9.174, 3.035, 8.08], [0.988, 7.881, 6.11], [7.274, 3.523, 13.203], [1.872, 2.497, 14.086], [4.939, 6.402, 5.452], [7.831, 2.153, 6.022], [0.52, 9.703, 11.937], [0.649, 6.272, 9.958], [4.55, 7.909, 7.532], [8.676, 6.733, 11.193], [6.599, 3.22, 8.08], [0.977, 0.293, 7.994], [2.572, 4.368, 8.213], [6.236, 1.834, 11.259], [10.47, 0.21, 9.286], [8.548, 5.133, 11.165], [7.682, 9.051, 10.6], [10.41, 6.859, 5.39], [1.528, 1.349, 19.146], [3.802, 6.824, 6.567], [7.504, 2.352, 10.344], [9.294, 2.764, 6.456], [7.921, 4.848, 9.685], [5.089, 1.95, 6.184], [2.096, 5.843, 10.644], [4.913, 1.61, 10.349], [7.906, 3.385, 9.057], [9.785, 4.126, 11.288], [3.947, 0.714, 8.085], [2.882, 1.236, 13.716], [9.305, 6.053, 7.607], [10.227, 1.574, 10.117], [6.349, 5.993, 7.562], [2.732, 3.84, 14.344], [8.45, 8.192, 11.765], [7.565, 9.588, 9.056], [6.233, 4.165, 5.625], [3.006, 7.184, 10.42], [6.339, 5.727, 5.955], [6.504, 0.295, 8.83], [4.919, 0.386, 9.281], [4.356, 8.014, 10.499], [2.498, 0.951, 5.94], [7.126, 8.416, 8.037], [6.422, 2.822, 6.493], [9.533, 4.225, 5.73], [7.496, 4.878, 12.356], [5.561, 7.167, 9.827], [0.0, 0.583, 12.529], [4.351, 9.514, 9.908], [5.906, 7.376, 8.267], [1.747, 2.844, 20.534], [8.87, 2.843, 20.468], [0.119, 7.01, 20.551], [8.79, 7.085, 24.181], [5.295, 8.046, 20.496], [1.786, 8.34, 22.597], [5.008, 3.765, 18.998], [1.789, 0.365, 22.791], [3.539, 9.752, 23.08], [5.288, 8.34, 22.599], [7.274, 5.397, 19.149], [0.042, 5.936, 24.605], [3.539, 3.129, 24.552], [8.789, 5.613, 22.795], [0.039, 8.375, 24.553], [5.287, 3.089, 22.595], [7.035, 3.128, 24.551], [7.038, 8.378, 24.556], [3.54, 0.688, 24.605], [8.946, 9.458, 18.948], [3.679, 6.812, 20.771], [7.059, 6.932, 20.593], [3.539, 4.5, 23.08], [0.039, 9.75, 23.083], [4.873, 2.889, 16.239], [10.416, 9.614, 20.943], [0.04, 3.127, 24.55], [7.038, 0.688, 24.61], [1.789, 3.09, 22.595], [6.915, 9.494, 20.67], [3.532, 9.458, 21.013], [3.54, 5.938, 24.608], [1.603, 9.466, 19.166], [8.788, 8.34, 22.599], [5.291, 0.364, 22.791], [1.942, 8.02, 20.484], [1.819, 4.179, 19.02], [5.288, 5.614, 22.792], [8.83, 6.645, 18.822], [7.038, 9.75, 23.085], [4.912, 9.707, 14.148], [1.79, 7.085, 24.179], [7.324, 0.242, 18.916], [0.028, 1.632, 20.914], [5.41, 4.88, 15.569], [8.788, 0.364, 22.796], [2.067, 6.694, 18.91], [5.29, 1.835, 24.179], [7.076, 4.218, 20.832], [8.789, 1.836, 24.18], [5.288, 7.085, 24.181], [7.037, 5.939, 24.605], [3.486, 1.618, 20.688], [3.349, 0.161, 19.201], [5.223, 1.217, 18.841], [0.04, 0.688, 24.606], [1.79, 1.837, 24.179], [9.129, 1.324, 19.031], [0.076, 4.24, 20.921], [3.548, 5.328, 19.298], [7.037, 4.501, 23.08], [6.401, 9.091, 17.462], [0.04, 4.501, 23.08], [0.922, 2.912, 12.888], [3.476, 5.289, 16.976], [7.378, 8.416, 13.043], [8.802, 8.078, 20.373], [1.792, 5.615, 22.789], [0.15, 5.548, 19.073], [3.535, 8.379, 24.551], [8.788, 3.089, 22.597], [5.254, 2.583, 20.575], [5.375, 6.598, 18.73], [2.939, 9.973, 13.907], [6.323, 0.307, 11.996], [2.222, 5.551, 12.245], [5.926, 9.355, 12.845], [0.07, 0.288, 19.533], [0.746, 6.022, 17.036], [1.476, 0.52, 16.397], [6.887, 4.008, 14.674], [5.216, 7.899, 17.346], [0.216, 0.161, 17.38], [5.859, 2.727, 17.552], [5.845, 6.783, 16.185], [1.723, 9.728, 15.207], [2.324, 6.481, 16.547], [2.975, 0.545, 17.171], [7.124, 1.632, 17.321], [4.474, 5.572, 13.932], [10.004, 2.315, 11.9], [6.632, 4.368, 17.367], [2.167, 6.363, 14.798], [3.47, 7.915, 16.724], [8.975, 4.17, 18.947], [3.531, 4.156, 20.986], [7.114, 1.688, 20.446], [8.499, 2.48, 13.024], [4.45, 8.933, 18.872]]}, "structure_after_r2SCAN": {"cell_angstrom": [10.5, 10.5, 30.0], "elements": "Si O O O O O O O O O Si Si O Si O O O O O Si O O Si Si Si O O Si O O O O O Si Si Si Si O O O Si O Si O O Si O Si O O O O O O O Si Si O O Si O Si Si O O Si O O O O O Si Hf Hf O Hf Hf O O O Hf O Hf O O O O O O O O O O O Hf Hf O O O O O O O O O O O Hf O O O Hf O Hf Hf O Hf O O Hf O Hf Hf O O Hf O O Hf O O Hf Hf O Hf O O O Hf O Hf O O Hf O Ti O O V V O V O V O V O O V O O O Ti O O O O O O O O", "tags": "010010000000111110100001100110100011110101010110101010110010011000011110111212122212222222211122112221121221121212111212122211122111212111121221111111111111111111111111111", "positions_angstrom": [[1.001, 0.464, 6.388], [0.664, 9.689, 10.337], [0.733, 9.462, 5.761], [10.414, 1.648, 6.047], [1.17, 2.112, 15.362], [9.079, 9.995, 8.725], [3.467, 5.588, 7.6], [7.79, 6.24, 5.4], [2.524, 7.428, 5.775], [0.857, 7.606, 7.713], [3.625, 1.691, 6.852], [9.263, 5.832, 5.983], [1.999, 9.323, 12.544], [2.899, 5.425, 13.684], [9.86, 8.675, 12.352], [5.994, 2.866, 12.482], [2.714, 4.549, 9.841], [1.061, 4.887, 7.95], [4.82, 8.343, 12.041], [0.24, 6.236, 8.343], [2.949, 3.075, 7.338], [9.174, 3.035, 8.08], [0.988, 7.881, 6.11], [7.299, 3.594, 13.188], [1.93, 2.565, 13.98], [4.939, 6.402, 5.452], [7.831, 2.153, 6.022], [0.514, 9.748, 11.951], [0.644, 6.294, 9.954], [4.55, 7.909, 7.532], [8.7, 6.78, 11.156], [6.599, 3.22, 8.08], [0.977, 0.293, 7.994], [2.572, 4.368, 8.213], [6.248, 1.864, 11.262], [10.466, 0.211, 9.28], [8.562, 5.177, 11.13], [7.662, 9.082, 10.612], [10.41, 6.859, 5.39], [1.484, 1.502, 19.144], [3.802, 6.824, 6.567], [7.523, 2.349, 10.344], [9.294, 2.764, 6.456], [7.898, 4.857, 9.676], [5.089, 1.95, 6.184], [2.1, 5.876, 10.62], [4.926, 1.626, 10.355], [7.906, 3.385, 9.057], [9.796, 4.166, 11.229], [3.947, 0.714, 8.085], [2.941, 1.297, 13.638], [9.305, 6.053, 7.607], [10.214, 1.58, 10.101], [6.349, 5.993, 7.562], [2.779, 3.912, 14.275], [8.444, 8.222, 11.763], [7.565, 9.588, 9.056], [6.233, 4.165, 5.625], [3.016, 7.212, 10.385], [6.339, 5.727, 5.955], [6.504, 0.295, 8.83], [4.926, 0.406, 9.281], [4.363, 8.044, 10.489], [2.498, 0.951, 5.94], [7.126, 8.416, 8.037], [6.422, 2.822, 6.493], [9.533, 4.225, 5.73], [7.532, 4.944, 12.343], [5.576, 7.195, 9.835], [0.022, 0.639, 12.543], [4.35, 9.538, 9.904], [5.906, 7.376, 8.267], [1.698, 3.001, 20.518], [8.817, 2.994, 20.453], [0.064, 7.175, 20.524], [8.737, 7.246, 24.162], [5.239, 8.196, 20.475], [1.734, 8.5, 22.578], [4.964, 3.919, 18.967], [1.737, 0.525, 22.773], [3.486, 9.912, 23.062], [5.236, 8.5, 22.58], [7.217, 5.551, 19.135], [-0.011, 6.096, 24.586], [3.486, 3.289, 24.533], [8.736, 5.773, 22.776], [-0.014, 8.536, 24.535], [5.235, 3.249, 22.577], [6.982, 3.288, 24.532], [6.986, 8.538, 24.538], [3.488, 0.849, 24.586], [8.898, 9.611, 18.925], [3.634, 6.96, 20.761], [7.002, 7.077, 20.582], [3.487, 4.661, 23.062], [-0.014, 9.91, 23.064], [4.834, 3.033, 16.213], [10.367, 9.773, 20.913], [-0.013, 3.287, 24.531], [6.985, 0.848, 24.591], [1.737, 3.25, 22.577], [6.867, 9.642, 20.646], [3.487, 9.609, 20.989], [3.487, 6.098, 24.589], [1.558, 9.617, 19.144], [8.736, 8.5, 22.58], [5.238, 0.524, 22.772], [1.898, 8.172, 20.463], [1.768, 4.336, 19.01], [5.235, 5.775, 22.773], [8.77, 6.805, 18.808], [6.986, 9.911, 23.066], [4.93, 9.726, 14.17], [1.738, 7.245, 24.16], [7.283, 0.393, 18.894], [-0.025, 1.784, 20.904], [5.4, 4.996, 15.531], [8.735, 0.524, 22.777], [2.019, 6.848, 18.901], [5.237, 1.996, 24.16], [7.011, 4.362, 20.814], [8.736, 1.996, 24.162], [5.236, 7.246, 24.162], [6.985, 6.099, 24.586], [3.437, 1.77, 20.674], [3.311, 0.311, 19.189], [5.17, 1.377, 18.822], [-0.013, 0.848, 24.587], [1.738, 1.997, 24.16], [9.088, 1.484, 19.007], [0.024, 4.396, 20.905], [3.496, 5.482, 19.273], [6.985, 4.662, 23.062], [6.35, 9.221, 17.439], [-0.013, 4.661, 23.061], [1.01, 2.968, 12.751], [3.419, 5.399, 16.959], [7.368, 8.421, 13.048], [8.739, 8.231, 20.353], [1.739, 5.775, 22.77], [0.094, 5.715, 19.056], [3.482, 8.539, 24.532], [8.736, 3.25, 22.578], [5.201, 2.743, 20.554], [5.326, 6.743, 18.714], [2.964, 10.034, 13.875], [6.339, 0.347, 12.028], [2.221, 5.626, 12.227], [5.932, 9.384, 12.853], [0.026, 0.443, 19.505], [0.707, 6.174, 17.026], [1.456, 0.659, 16.342], [6.869, 4.105, 14.647], [5.172, 8.028, 17.312], [0.201, 0.341, 17.35], [5.813, 2.873, 17.533], [5.829, 6.894, 16.189], [1.762, 9.837, 15.194], [2.281, 6.594, 16.507], [2.919, 0.737, 17.168], [7.06, 1.758, 17.294], [4.469, 5.715, 13.916], [10.025, 2.36, 11.862], [6.601, 4.496, 17.352], [2.134, 6.424, 14.77], [3.427, 8.027, 16.686], [8.918, 4.329, 18.942], [3.49, 4.308, 20.959], [7.065, 1.839, 20.41], [8.541, 2.568, 13.028], [4.392, 9.069, 18.843]]}, "run_times": ["melt and quench of 2 cells with the learned potential PET-MAD, 64 runs (171 atoms): 2,806 to 5,474 s each on 4 vCPUs (AMD EPYC, Intel Xeon).", "r²SCAN relaxation, 127 runs (171 atoms): 115 to 875 s each on 16 vCPUs (AMD EPYC, Intel Xeon).", "HSE06 single point, 4 runs (171 atoms): 516 to 1,240 s each on 16 vCPUs (AMD EPYC, Intel Xeon)."]}